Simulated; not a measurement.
{"material": "amorphous Ge₃₀Ga₁₅Se₅₅", "nominal_atomic_percent": {"Ga": 15.0, "Ge": 30.0, "Se": 55.0}, "how_its_cells_were_made": "A learned potential (a NEP) cooled 6 melts of about 100 atoms (starting temperature 1200 K) at 0.7 K/ps, under 0.3 GPa, and another, PET-MAD, annealed them. VASP, in r²SCAN+rVV10 without spin, then relaxed each glass's atoms and volume at 0 K. The melts were cooled under a load, which was chosen to bring six trial glasses near their measured densities. So fast a quench leaves more disorder than a real glass has, and the composition may really crystallise or unmix.", "cell": "Number 1 of 6. One cell's values scatter about the glass's.", "atoms_in_the_cell": {"Ga": 14, "Ge": 29, "Se": 53}, "structure": {"method": "A learned potential's quench, last relaxed in r²SCAN+rVV10 by our DFT code.", "cubic_cell_side_angstrom": 13.803, "positions_angstrom": {"Ga": [[6.57, 8.66, 8.11], [2.94, 7.28, 1.39], [0.73, 4.66, 3.06], [1.02, 5.57, 7.08], [6.69, 5.48, 2.18], [1.08, 12.24, 3.15], [7.07, 4.77, 8.81], [6.57, 1.73, 2.0], [4.11, 3.88, 2.34], [13.06, 11.64, 13.25], [12.48, 12.03, 5.92], [2.24, 12.24, 11.38], [6.35, 1.64, 7.27], [12.02, 9.69, 2.75]], "Ge": [[11.06, 0.44, 2.04], [2.76, 9.3, 9.98], [13.07, 11.88, 9.75], [12.6, 2.82, 8.59], [5.56, 8.62, 11.88], [9.19, 3.09, 0.23], [10.08, 6.7, 1.68], [9.0, 2.17, 10.33], [2.31, 4.45, 13.08], [10.63, 4.6, 9.51], [12.72, 7.07, 12.46], [12.22, 8.2, 7.1], [9.25, 13.7, 7.49], [3.87, 13.62, 0.39], [6.75, 13.15, 4.9], [6.4, 11.94, 11.24], [7.7, 7.77, 10.81], [13.31, 1.69, 4.47], [13.73, 4.59, 10.08], [1.59, 2.16, 5.7], [7.2, 7.65, 4.53], [3.97, 10.99, 0.29], [9.1, 5.72, 11.16], [3.53, 0.81, 4.77], [10.58, 0.37, 12.52], [1.23, 8.8, 4.72], [6.45, 8.81, 2.38], [9.02, 10.47, 4.77], [3.31, 2.86, 9.29]], "Se": [[2.2, 5.2, 9.23], [3.45, 12.81, 3.23], [1.85, 11.48, 9.12], [11.02, 11.6, 3.97], [7.37, 0.54, 9.16], [0.0, 0.46, 2.47], [12.4, 3.64, 3.48], [2.42, 10.05, 12.46], [12.65, 4.67, 6.94], [3.51, 6.49, 12.99], [11.07, 0.23, 10.3], [5.52, 8.58, 6.02], [4.38, 6.16, 3.04], [2.23, 4.46, 5.17], [9.12, 4.89, 7.64], [10.75, 12.33, 0.22], [5.19, 10.15, 9.75], [7.92, 11.64, 6.61], [5.83, 6.75, 9.42], [11.91, 0.61, 6.07], [8.72, 9.02, 9.03], [0.19, 10.59, 1.57], [7.62, 5.26, 4.35], [4.38, 13.39, 11.55], [4.76, 13.64, 6.63], [2.01, 3.19, 1.49], [5.37, 3.77, 7.44], [10.76, 8.92, 0.95], [12.6, 10.13, 11.47], [5.87, 3.71, 0.68], [12.64, 8.16, 4.52], [6.25, 13.45, 1.05], [3.45, 9.53, 2.13], [0.58, 13.51, 12.56], [11.77, 10.68, 7.76], [7.74, 7.13, 0.83], [8.18, 1.39, 5.72], [10.6, 5.71, 13.09], [12.43, 6.66, 9.94], [6.29, 10.5, 13.36], [7.24, 4.1, 11.17], [1.07, 8.01, 7.17], [0.68, 6.79, 2.05], [1.26, 1.64, 7.96], [5.17, 2.43, 4.0], [8.83, 2.2, 2.52], [8.3, 1.1, 12.52], [0.94, 11.43, 5.41], [3.25, 2.73, 11.87], [9.38, 8.25, 5.39], [11.58, 2.07, 0.1], [13.78, 4.59, 12.56], [7.74, 10.85, 2.87]]}}, "density": {"method": "The volume that VASP's r²SCAN+rVV10 gave after the learned potential's quench.", "known_error": "It was about 4% under the measured density in 32 chalcogenide glasses and films.", "g_per_cm3": 4.59}, "thermal_conductivity": {"method": "Calculated by the harmonic theory of Allen and Feldman, in r²SCAN+rVV10 without spin, by our plane-wave PAW DFT code. That relaxed the cell's atoms again at its volume, to 0.003 eV/Å, and found its force constants by perturbation theory, at 420 eV and Γ. They were interpolated to 4×4×4 wavevectors, with the long-ranged forces of the Born charges. A mode's diffusivity sums its couplings to the others by the heat flux, and we gave that sum's delta function a Gaussian's standard deviation of 0.45 meV, which is four spacings of the lower half of the modes. The modes have Bose–Einstein statistics, and the structure is frozen at every temperature. Anharmonicity, the long free paths of sound waves, any electrons' heat and a film's interfaces are left out.", "known_error": "It usually reads low, and it failed its check on changes. For about 35 chalcogenide glasses and films at room temperature, it gave a median of about 0.75 of the measured value, and 0.6 to 1.15 for eight in ten. Most bulk selenides read about 0.7, as did Ge₂Sb₂Te₅, the best-measured film, while one laboratory's films and two Te-rich glasses mostly read high. It followed the changes among bulk Ge–Ga–Se glasses, but among like tellurides it did worse than assuming none. Other temperatures are unchecked, and many such glasses soften or crystallise below 600 K.", "at_300_k_w_per_m_k": 0.193, "along_x_y_and_z_at_300_k_w_per_m_k": [0.189, 0.194, 0.196], "by_temperature_w_per_m_k": {"100 K": 0.167, "150 K": 0.182, "200 K": 0.188, "250 K": 0.191, "300 K": 0.193, "400 K": 0.195, "500 K": 0.196, "600 K": 0.196}}, "dielectric_response": {"method": "Perturbation theory in r²SCAN+rVV10 by our DFT code, on one shifted k-point, with the ions' part from the harmonic modes at Γ. One soft mode can dominate that part in a cell.", "known_error": "These weren't checked against measurements, and defect levels in a quenched cell's gap can inflate them. In 99 chalcogenide cells the electronic constant was a median 6% above that of a method in VASP, and the static one 9%.", "electronic_dielectric_constant": 8.66, "static_dielectric_constant": 17.7, "mean_born_charges_e": {"Ga": 2.52, "Ge": 2.12, "Se": -1.83}}, "run_times": ["r²SCAN+rVV10 relaxation, perturbation theory with a field and Allen–Feldman sums in our DFT code (96 atoms): 2,733 s on 16 vCPUs (AMD EPYC)."]}